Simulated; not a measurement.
{"formula": "C7H8AuBrN2", "space_group": "P-1", "property": "band gap", "method": {"name": "HSE06, without phonons or spin–orbit coupling, but for the values that name the coupling", "program": "dft", "known_error": "In our tests on crystals of molecules or rare-gas atoms, HSE06's gap was 2 to 4.6 eV narrower than our G₀W₀'s and 3.8 narrower than one measured band gap, though 0.3 above one edge of absorption."}, "notes": ["HSE06's band edges were sought on its k-mesh, at points where the ground state's bands lie at or near their edges, and where its own levels pointed to a narrower gap. So a place that symmetry doesn't fix is usually taken from those bands, and is only rough.", "The change that spin–orbit coupling makes to the gap is from HSE06 made self-consistent with it.", "Coordinates of k are in the reciprocal axes of the conventional cell."], "values": {"band_gap_eV": 4.19, "gap_type": "indirect", "valence_top_at": "Γ", "conduction_bottom_at": "zone-boundary point k = (0, 0, 0.5)", "least_direct_gap_eV": 4.26, "least_direct_gap_at": "near k = (0.03, 0.02, 0.3)", "band_gap_with_spin_orbit_eV": 4.03, "least_direct_gap_with_spin_orbit_eV": 4.1}, "structure": {"cell": {"a": 7.273, "b": 7.769, "c": 8.986, "alpha": 100.23, "beta": 104.01, "gamma": 115.12}, "sites": [["N", "2i", 0.0138, 0.125, 0.3716], ["N", "2i", 0.1824, 0.0268, 0.2426], ["H", "2i", 0.0888, 0.6672, 0.5742], ["H", "2i", 0.093, 0.1962, 0.9679], ["H", "2i", 0.1603, 0.8549, 0.4781], ["H", "2i", 0.1139, 0.3419, 0.5899], ["H", "2i", 0.282, 0.8769, 0.0947], ["H", "2i", 0.3108, 0.0682, 0.8029], ["H", "2i", 0.307, 0.5466, 0.9112], ["H", "2i", 0.457, 0.9932, 0.2984], ["Au", "2i", 0.4937, 0.325, 0.5657], ["C", "2i", 0.0335, 0.7566, 0.5153], ["C", "2i", 0.0346, 0.0836, 0.853], ["C", "2i", 0.1405, 0.0207, 0.7713], ["C", "2i", 0.2142, 0.1558, 0.3817], ["C", "2i", 0.3569, 0.0134, 0.1978], ["C", "2i", 0.4032, 0.6698, 0.877], ["C", "2i", 0.4883, 0.1878, 0.1579], ["Br", "2i", 0.1673, 0.5107, 0.2036]], "relaxed_in": "r²SCAN+rVV10", "starting_structure": "a measured one from the Crystallography Open Database"}, "ground_state": {"method": "r²SCAN+rVV10", "program": "dft", "energy_above_hull_meV_per_atom": 343, "band_gap_eV": 3.47, "band_gap_with_spin_orbit_eV": 3.3, "magnetic_order": "none"}, "run_times": {"this_property": ["HSE06 single point with band energies, 2 runs (38 atoms): 11 s (12 k-points, bands at 2 k-points) and 52 s (18 k-points, bands at 8 k-points) on 16 vCPUs.", "HSE06+SOC single point with band energies (38 atoms, 12 k-points, bands at 2 k-points): 2.4 min on 32 vCPUs (Intel Xeon).", "Together these used 94 vCPU-minutes."]}}